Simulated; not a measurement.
{"formula": "GdPt2AlSi", "space_group": "P4/nmm", "property": "orbital make-up of the electronic states", "method": {"name": "r²SCAN, with Löwdin's projections of the states", "program": "our DFT code", "known_error": "In our tests on 61 crystals, our DFT code and VASP agreed within 0.05 eV on a centre and 1 point on a share nine times in ten, but another choice of orbitals often changes a share by 10 to 60% of itself, and typically moves a centre by 0.1 eV, or by 0.3 for an early metal's d and 0.7 for a metal's p."}, "notes": ["Our DFT code projects the states on free atoms' orbitals, made orthogonal by Löwdin's method, and our own script averages over energy, so counts and shares are approximate.", "A shell's centre is the mean energy of the middle 80% of its filled states, over all its element's atoms, and its marks are the means around their 10% and 90% points. Its count includes its share of the bonds, so a formally empty shell has one too.", "r²SCAN puts Gd's filled 4f states about 3 eV too high, and its empty ones too low.", "Energies are from the Fermi level, and states are counted down to −12 eV, or −17 for Gd 5d, Al 3p and Si 3p. A shell may have gaps between its marks, so its centre is a mean and needn't be a level. Weight in a distant band can pull a mark far out, and the centre too.", "Densities of states are of both spins, and are converged to about 5%, except beside narrow peaks and in dips. Those at the Fermi level are averaged over about 0.1 eV, so beside a steep edge they take in its tail.", "The rest of the states lies in shells that aren't named, such as most elements' outer s, or in no orbital, as between the atoms. Most metals' empty p shells aren't projected on, so their neighbours' counts and shares take in part of that weight.", "The d shell of Gd is wide enough to take in part of the neighbours' states, so its weight in the filled states and at the Fermi level can be too high.", "These states are calculated without spin–orbit coupling, which would split Gd 4f and Pt 5d.", "The remaining notes are on the crystal's structure and ground state.", "r²SCAN can choose the wrong magnetic order in a metal."], "caution": "The crystal's structure or ground state is in some doubt; see the notes after the results.", "values": {"filled_shells": {"Gd 5d": {"electrons_per_atom": 2.1, "centre_eV": -2.83, "lower_mark_eV": -7.4, "upper_mark_eV": -0.3}, "Gd 4f": {"electrons_per_atom": 7.1, "centre_eV": -5.41, "lower_mark_eV": -5.5, "upper_mark_eV": -5.3}, "Pt 5d": {"electrons_per_atom": 9.0, "centre_eV": -4.2, "lower_mark_eV": -6.1, "upper_mark_eV": -2.3}, "Al 3p": {"electrons_per_atom": 2.2, "centre_eV": -3.45, "lower_mark_eV": -7.3, "upper_mark_eV": -0.4}, "Si 3p": {"electrons_per_atom": 2.9, "centre_eV": -4.27, "lower_mark_eV": -6.8, "upper_mark_eV": -0.7}}, "states_at_the_fermi_level_per_eV_per_atom": 0.54, "mean_states_per_eV_per_atom_in_ranges_from_the_fermi_level": {"−1.5 to 0 eV": 0.49, "−0.3 to 0 eV": 0.63, "0 to 0.3 eV": 0.48, "0 to 1.5 eV": 0.42}, "shares_at_the_fermi_level_percent": {"Gd 5d": 27, "Pt 5d": 27, "Al 3p": 19, "Si 3p": 15, "Gd 4f": 2, "the rest": 11}, "states_at_the_fermi_level_per_eV_per_atom_of_its_element": {"Gd 5d": 0.72, "Gd 4f": 0.041, "Pt 5d": 0.36, "Al 3p": 0.5, "Si 3p": 0.41}}, "structure": {"origin_choice": 2, "cell": {"a": 4.174, "c": 10.25}, "sites": [["Gd", "2c", 0.25, 0.25, 0.2471], ["Pt", "2a", 0.75, 0.25, 0], ["Pt", "2c", 0.25, 0.25, 0.6409], ["Al", "2b", 0.75, 0.25, 0.5], ["Si", "2c", 0.25, 0.25, 0.871]], "relaxed_in": "r²SCAN", "starting_structure": "a calculated one from the Open Quantum Materials Database"}, "ground_state": {"method": "r²SCAN", "program": "our DFT code", "energy_above_hull_meV_per_atom": 0, "magnetic_order": "antiferromagnetic"}, "notes_on_the_results": {"notes": ["Within 1.5 eV of the Fermi level the density of states, per eV and atom and averaged over about 0.1 eV, is highest (0.75) at −0.30 eV. It stays above half of that from −1.03 to +0.72 eV. Within 1.5 eV of the Fermi level it is lowest (0.28) at −1.35 eV.", "The remaining notes are on the crystal's structure and ground state.", "In its magnetic order, a distortion strains the crystal by up to 0.2%, which is averaged out in the structure that is given."]}, "run_times": {"this_property": ["Our DFT code, r²SCAN single point with density of states (20 atoms, 144 k-points, 847-point k-mesh for the density of states, spin-polarised): 97 s on 16 vCPUs (AMD EPYC)."]}}